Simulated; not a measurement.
{"formula": "Na2ZnBr4", "space_group": "Pnma", "property": "lattice thermal conductivity", "of": {"temperature_K": 600}, "method": {"name": "the phonons' Boltzmann equation with three-phonon, four-phonon and isotope scattering, and wave-like tunnelling between branches, on forces from r²SCAN+rVV10", "program": "The DFT code, phono3py 4.13 and FourPhonon 1.3, with our own scripts for the force constants", "known_error": "In our tests near 300 K, some in PBEsol, crystals that were too anharmonic for this method or had imaginary modes came out at 0.3 to 4 times the measured value."}, "notes": ["An element's sites are numbered in the order in which the structure lists them.", "Wavevectors q are in the reciprocal axes of the conventional cell.", "The remaining notes are on the crystal's structure and ground state.", "The gap of a halide in r²SCAN+rVV10 is typically 25 to 35% too narrow, by our tests."], "caution": "Some of these results are doubtful; see the notes after them.", "values": {"conductivity_W_per_m_K": null}, "structure": {"cell": {"a": 14.264, "b": 8.386, "c": 6.713}, "sites": [["Na", "4a", 0, 0, 0], ["Na", "4c", 0.2323, 0.25, 0.4897], ["Zn", "4c", 0.4101, 0.25, 0.9033], ["Br", "4c", 0.0671, 0.25, 0.7378], ["Br", "4c", 0.4094, 0.25, 0.258], ["Br", "8d", 0.1671, 0.5216, 0.254]], "relaxed_in": "r²SCAN+rVV10", "starting_structure": "a measured one from the Crystallography Open Database"}, "ground_state": {"method": "r²SCAN+rVV10", "program": "dft", "energy_above_hull_meV_per_atom": 0, "magnetic_order": "none"}, "notes_on_the_results": {"notes": ["The conductivity isn't settled, since in displacements as large as thermal motion's at 600 K the cubic forces are 42.2% of the harmonic ones, and we trust force constants of the lattice at rest only up to 30%. The fitted force constants give no imaginary phonon.", "Its phonons' widths are on average 17.0% of their frequencies, counting none as over 100%, where we trust this perturbation theory only up to 8%. Without four-phonon scattering, whose calculated rates are unsure once they are so high, the mean width would be 7.7%. The solution itself came to 0.44 W/(m K), as a mean over directions. That and the figures below may be far off, and count as no values. In our tests, crystals that were too anharmonic mostly came out at 0.4 to 0.9 times their measured conductivities, but CuI at 4 times. The force constants were fitted to the forces in 50 randomly displaced supercells, with Born charges found by perturbation theory with r²SCAN.", "By direction, the solution came to 0.35 W/(m K) along a, 0.42 along b and 0.56 along c.", "The heat capacity is 1.43 MJ/(m³ K). In displacements as large as classical thermal motion's, the cubic forces are 42% of the harmonic ones. The strongest bonds set that figure, which says little of a loosely held atom. Over all the modes, most of which carry little heat, the phonons' widths are on average 17.0% of their frequencies, and would be 7.7% without four-phonon scattering. Four-phonon collisions make 33% of the scattering of those that carry the heat.", "Half of the heat is carried by phonons below 23 cm⁻¹, and nine tenths below 65, in a spectrum that reaches 249 and whose widest gap runs from 116 to 139. Half is carried by free paths of over 6.5 nm, in modes that hold 0.95% of the heat capacity. Half is carried by phonons that are faster than 1.3 km/s, and half by those that live longer than 4.6 ps. These medians follow whichever modes still carry the heat, so more scattering can raise them.", "By frequency, 38% of the heat is carried below 20 cm⁻¹, and from there, in steps of 10 cm⁻¹, the shares are 28, 10, 7, 5, 3, 2 and 2%, with 4% above 90. By branch, counted from the lowest at each wavevector, the first 6 carry 19, 24, 17, 5, 4 and 2%, and the other 78 together 29%.", "These are the 8 modes with the largest shares of the heat on this mesh of 189 wavevectors, each with its number of equivalent wavevectors, its frequency, speed and lifetime, and their joint share: branch 3 at q = (0, 0, 1/9), ×2, 18 cm⁻¹, 3.2 km/s, 14 ps, 5.0%; branch 2 at q = (1/3, 1/7, 1/9), ×8, 16 cm⁻¹, 1.4 km/s, 13 ps, 3.5%; branch 3 at q = (0, 1/7, 0), ×2, 15 cm⁻¹, 2.5 km/s, 14 ps, 3.1%; branch 3 at q = (0, 1/7, 1/9), ×4, 23 cm⁻¹, 2.8 km/s, 5.8 ps, 3.1%; branch 2 at q = (0, 1/7, 1/9), ×4, 12 cm⁻¹, 1.4 km/s, 17 ps, 2.3%; branch 2 at q = (1/3, 0, 1/9), ×4, 14 cm⁻¹, 1.4 km/s, 13 ps, 2.1%; branch 1 at q = (1/3, 1/7, 1/9), ×8, 14 cm⁻¹, 1.3 km/s, 6.9 ps, 1.7%; branch 5 at q = (1/3, 1/7, 1/9), ×8, 30 cm⁻¹, 2.2 km/s, 2.3 ps, 1.7%. The modes nearest Γ also stand for the longer waves that the mesh misses, so their shares, and those of the lowest frequencies, depend on the mesh. The four-phonon rates are sampled at random, so the lifetime and share of a mode that is scattered mostly that way can be far off.", "It would be 29% higher without four-phonon scattering, the same with one isotope of each element, and the same by relaxation times, which treat every collision as resisting the flow. Tunnelling between modes gives 48% of it, or 0.21 W/(m K), which is left out of the shares of the heat above. Our own correction for the longest sound waves, which phono3py's mesh samples poorly, gives 7% of the conductivity. In grains of 100 nm, whose walls scatter every phonon, it is 0.42 W/(m K), or 95% as much. That includes 0.21 W/(m K) of tunnelling, which was calculated again with the walls' scattering added to the modes' widths. Of the heat in those grains, tunnelling aside, half is carried below 25 cm⁻¹ and nine tenths below 68, and the lowest three branches carry 56%. With tunnelling, the conductivity within such a grain is 0.33 W/(m K) along a, 0.40 along b and 0.53 along c. Tunnelling isn't calculated again for the mean values without four-phonon scattering and with one isotope of each element, but is held at 0.21 W/(m K).", "By the fitted force constants, the lowest optical mode at Γ is 25 cm⁻¹, moving the atoms mostly along b, with 77% of its kinetic energy on Br (40% on Br1 and 18% on Br3), 12% on Zn and 11% on Na (10% on Na1); and the lowest mode of the waves that double the cell, at q = (1/2, 0, 0), is 15 cm⁻¹, moving the atoms mostly along b, with 74% of its kinetic energy on Br (35% on Br3 and 21% on Br1), 15% on Zn and 10% on Na. Under 40 cm⁻¹ the fit can be off by tens of cm⁻¹, and can hide a weak instability. A mode can be low because its atoms are heavy, so these shares needn't show which atom is held most loosely.", "At 600 K its phonons are strongly damped. Heat then also shifts their frequencies, which is left out, and can change the value by a third or more.", "A separate calculation of its harmonic spectrum, by frozen waves, found no imaginary mode at its own wavevectors.", "The remaining notes are on the crystal's structure and ground state.", "Learned potentials relaxed some other structures of this formula and put them higher, and DFT didn't calculate them, so one may still be lower."]}, "run_times": {"this_property": ["Drawing of randomly displaced supercells: 2 s on 4 vCPUs (AMD EPYC).", "r²SCAN+rVV10 single point, 54 runs: from 7 s (84 atoms, 2 k-points) to 34 s (140 atoms, 2 k-points) on 16 vCPUs (AMD EPYC), summing to 15 min.", "r²SCAN DFPT permittivity and Born charges with their ground state (28 atoms, 12 k-points, further k-points of its own for the field's response): 1.9 min on 4 vCPUs (Intel Xeon 6975P-C).", "phono3py and FourPhonon, phonon Boltzmann transport with three-phonon scattering and randomly sampled four-phonon processes, after a fit of force constants to given forces (28 atoms, 189 three-phonon q-points): 4.9 min on 16 vCPUs (Intel Xeon).", "Together these used 5.5 vCPU-hours."]}}